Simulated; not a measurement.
{"material": "amorphous In₈₃Sn₁₇ oxide", "nominal_atomic_percent": {"In": 32.11, "O": 61.32, "Sn": 6.58}, "how_its_cells_were_made": "The learned potential PET-MAD-S 1.6 cooled 6 melts of about 100 atoms (starting temperature 3100 to 3400 K) at 71 to 230 K/ps, with its pressure corrected to DFT's, to 45% of their starting temperature, and then to 300 K in a few ps. VASP, in r²SCAN+rVV10 without spin, then relaxed each glass's atoms and volume at 0 K. Springs kept the hot anions from pairing. So fast a quench leaves more disorder than a real glass has, and the composition may really crystallise or unmix.", "remarks": ["Some of these results are doubtful; see the notes after them."], "cell": "Number 3 of 5. One cell's values scatter about the glass's.", "atoms_in_the_cell": {"In": 32, "O": 62, "Sn": 7}, "structure": {"method": "A learned potential's quench, last relaxed in r²SCAN+rVV10 by our DFT code.", "cubic_cell_side_angstrom": 10.971, "positions_angstrom": {"In": [[0.62, 0.5, 4.67], [0.31, 9.01, 2.19], [6.6, 7.91, 10.67], [3.18, 8.65, 4.59], [5.51, 8.51, 7.18], [2.12, 3.01, 6.14], [0.41, 7.24, 5.54], [7.45, 4.65, 1.41], [10.23, 6.08, 1.82], [6.98, 5.06, 8.43], [4.97, 2.71, 7.78], [10.34, 3.68, 3.99], [6.39, 10.52, 2.32], [1.1, 0.38, 10.83], [5.28, 2.97, 3.35], [9.93, 4.67, 7.09], [2.53, 6.54, 7.73], [7.89, 5.39, 4.83], [9.81, 3.64, 10.44], [10.95, 7.02, 9.7], [5.76, 7.37, 2.77], [4.42, 4.85, 0.16], [4.66, 0.38, 5.41], [7.44, 0.24, 7.85], [2.59, 5.87, 3.12], [2.73, 7.87, 0.13], [4.65, 5.35, 5.6], [2.03, 9.9, 7.99], [8.9, 10.23, 10.42], [9.15, 1.45, 1.87], [6.37, 2.02, 10.91], [8.57, 7.87, 7.67]], "O": [[6.83, 9.87, 9.65], [10.74, 2.83, 1.46], [2.09, 9.61, 1.19], [0.2, 10.5, 8.98], [2.79, 0.02, 9.72], [4.53, 9.19, 2.62], [2.54, 10.64, 4.1], [0.46, 2.19, 9.74], [6.08, 6.17, 0.94], [6.77, 7.11, 8.79], [8.91, 0.98, 9.17], [3.35, 3.86, 3.09], [10.35, 10.67, 0.94], [9.68, 8.34, 5.94], [1.25, 0.58, 6.68], [4.96, 9.37, 5.32], [7.35, 9.36, 6.91], [5.75, 1.2, 9.04], [9.02, 5.57, 0.23], [9.64, 7.81, 2.77], [4.89, 0.35, 0.7], [5.72, 3.86, 9.67], [4.57, 8.55, 10.4], [5.91, 4.25, 6.84], [6.49, 1.23, 6.25], [10.58, 9.88, 3.93], [4.19, 6.82, 4.09], [9.24, 0.71, 6.51], [4.49, 6.8, 7.08], [7.28, 7.4, 4.31], [3.42, 6.34, 1.28], [2.73, 3.46, 0.37], [8.19, 2.9, 0.52], [3.11, 5.37, 9.4], [0.4, 4.94, 9.94], [4.07, 2.32, 5.73], [8.82, 4.87, 2.96], [7.65, 0.4, 0.87], [7.05, 8.64, 1.6], [2.56, 5.1, 5.99], [9.83, 1.56, 3.84], [2.92, 2.78, 8.14], [0.57, 7.39, 0.73], [8.2, 5.98, 6.84], [8.71, 3.46, 5.48], [6.01, 4.84, 4.02], [9.29, 8.29, 9.59], [8.76, 3.97, 8.67], [4.27, 10.08, 7.82], [1.22, 2.55, 4.23], [5.63, 3.45, 1.33], [2.04, 8.35, 6.42], [7.27, 2.15, 3.28], [1.86, 8.02, 9.2], [4.87, 0.87, 3.3], [7.71, 10.52, 4.01], [0.81, 4.88, 2.66], [1.49, 7.62, 3.7], [10.42, 5.44, 5.13], [0.21, 6.41, 7.63], [0.24, 3.04, 7.16], [1.99, 1.15, 1.7]], "Sn": [[1.73, 3.07, 2.12], [4.74, 10.47, 9.79], [8.75, 8.84, 4.26], [8.11, 1.53, 5.0], [1.91, 3.72, 9.54], [10.63, 1.21, 7.95], [3.42, 10.82, 2.21]]}}, "density": {"method": "The volume that VASP's r²SCAN+rVV10 gave after the learned potential's quench.", "known_error": "It was 4% from the measured density (root mean square) in 45 oxide glasses and dense films.", "g_per_cm3": 6.91}, "thermal_conductivity": {"method": "Calculated by the harmonic theory of Allen and Feldman, in r²SCAN+rVV10 without spin, by our plane-wave PAW DFT code. That relaxed the cell's atoms again at its volume, to 0.003 eV/Å, and found its force constants by perturbation theory, at 500 eV and Γ. They were interpolated to 4×4×4 wavevectors, with the long-ranged forces of the Born charges. A mode's diffusivity sums its couplings to the others by the heat flux, and we gave that sum's delta function a Gaussian's standard deviation of 1 meV, which is four spacings of the lower half of the modes. The modes have Bose–Einstein statistics, and the structure is frozen at every temperature. Anharmonicity, the long free paths of sound waves, any electrons' heat and a film's interfaces are left out.", "known_error": "It usually reads low, and it failed its check on films. For about 55 bulk oxide glasses at room temperature, it gave a median 0.8 of the measured value, and 0.65 to 1.1 for eight in ten. About a quarter of those were measured as diffusivities, which we multiplied by our own heat capacities. For 19 oxide and nitride films the median was 0.8 too, but that range was 0.5 to 1.6, and it predicted the changes between one laboratory's films no better than assuming none. In–Zn and In–Ga–Zn oxides read 0.45 to 0.75, and no oxide of Hf or Zr could be checked. Other temperatures are nearly unchecked, and the cold values can be much lower still, as Si₃N₄'s was at 100 K.", "at_300_k_w_per_m_k": 0.814, "along_x_y_and_z_at_300_k_w_per_m_k": [0.855, 0.8, 0.787], "by_temperature_w_per_m_k": {"100 K": 0.455, "150 K": 0.597, "200 K": 0.698, "250 K": 0.767, "300 K": 0.814, "400 K": 0.871, "500 K": 0.902, "600 K": 0.92}}, "dielectric_response": {"method": "Perturbation theory in r²SCAN+rVV10 by our DFT code, on a shifted 2×2×2 mesh, with the ions' part from the harmonic modes at Γ. One soft mode can dominate that part in a cell.", "known_error": "These weren't themselves checked against measurements. In 356 oxide cells both constants were a median 2% above those of a method in VASP, whose static constant erred by about 25% against measured oxides. That one was 1.6 to 1.8 times too high for five of nine films with much La or Zr, and only 0.4 to 0.6 of the four highest measured constants, those of Nb₂O₅, SrTa₂O₆, LaLuO₃ and a bismuth borate.", "electronic_dielectric_constant": 4.49, "static_dielectric_constant": 16.1, "mean_born_charges_e": {"In": 3.29, "O": -2.16, "Sn": 4.06}}, "notes_on_the_results": {"remarks": ["3 of the 6 melts showed Bragg peaks at first, and ended amorphous only when cooled again, faster.", "1 of the 6 melts ended with crystallites or stacked layers, and is left out."]}, "run_times": ["r²SCAN+rVV10 relaxation, perturbation theory with a field and Allen–Feldman sums in our DFT code (101 atoms): 692 s on 16 vCPUs (AMD EPYC)."]}